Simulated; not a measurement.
{"formula": "KYbSiS4", "space_group": "P2_1", "property": "orbital make-up of the electronic states", "method": {"name": "r²SCAN, with Löwdin's projections of the states", "program": "our DFT code", "known_error": "In our tests on 61 crystals, our DFT code and VASP agreed within 0.05 eV on a centre and 1 point on a share nine times in ten, but another choice of orbitals often changes a share by 10 to 60% of itself, and typically moves a centre by 0.1 eV, or by 0.3 for an early metal's d and 0.7 for a metal's p."}, "notes": ["Our DFT code projects the states on free atoms' orbitals, made orthogonal by Löwdin's method, and our own script averages over energy, so counts and shares are approximate.", "A shell's centre is the mean energy of the middle 80% of its filled states, over all its element's atoms, and its marks are the means around their 10% and 90% points. Its count includes its share of the bonds, so a formally empty shell has one too.", "Energies are from the valence-band top, and states are counted down to −12 eV, or −17 for K 3p, Yb 5d, Si 3p and S 3p. A shell may have gaps between its marks, so its centre is a mean and needn't be a level. Weight in a distant band can pull a mark far out, and the centre too.", "The shares of the highest filled and the lowest empty state are means over any states that are degenerate with them. Those within 0.3 eV can differ, since a flatter band nearby can outweigh that state.", "The rest of the states lies in shells that aren't named, such as most elements' outer s, or in no orbital, as between the atoms. Most metals' empty p shells aren't projected on, so their neighbours' counts and shares take in part of that weight.", "The d shell of Yb is wide enough to take in part of the neighbours' states, so its weight in the filled states can be too high.", "These states are calculated without spin–orbit coupling, which would split Yb 4f.", "The remaining notes are on the crystal's structure and ground state.", "r²SCAN binds trivalent Yb too weakly, by about 0.6 eV for each Yb atom beyond its usual error, and divalent YbCl₂ by 0.4, in our tests against measurement. It also puts Yb's filled 4f levels too high, which narrows the gap of a compound of divalent Yb or closes it.", "Beside the open 4f shell of trivalent Ce, Eu or Yb, the gap in r²SCAN usually opens at the 4f levels, and was 4 to 8 times too narrow in our tests on five oxides.", "r²SCAN can choose the wrong magnetic order, or give one to a crystal that really has none."], "caution": "The crystal's structure or ground state is in some doubt; see the notes after the results.", "values": {"filled_shells": {"K 3p": {"electrons_per_atom": 6.0, "centre_eV": -12.83, "lower_mark_eV": -12.9, "upper_mark_eV": -12.6}, "Yb 5d": {"electrons_per_atom": 1.8, "centre_eV": null, "lower_mark_eV": null, "upper_mark_eV": -0.7}, "Yb 4f": {"electrons_per_atom": 13.3, "centre_eV": -1.44, "lower_mark_eV": -2.1, "upper_mark_eV": -0.7}, "Si 3p": {"electrons_per_atom": 2.2, "centre_eV": null, "lower_mark_eV": null, "upper_mark_eV": -2.7}, "S 3p": {"electrons_per_atom": 4.7, "centre_eV": -1.82, "lower_mark_eV": -4.3, "upper_mark_eV": -0.4}}, "shares_within_0.3_eV_of_the_valence_band_top_percent": {"S 3p": 83, "Yb 4f": 12, "Yb 5d": 2, "the rest": 2}, "shares_within_0.3_eV_of_the_conduction_band_bottom_percent": {"Yb 4f": 69, "S 3p": 29, "Yb 5d": 1, "the rest": 1}, "shares_of_the_highest_filled_state_percent": {"S 3p": 89, "Yb 4f": 7, "Yb 5d": 2, "the rest": 3}, "shares_of_the_lowest_empty_state_percent": {"Yb 4f": 81, "S 3p": 17, "Yb 5d": 1, "the rest": 1}}, "structure": {"cell": {"a": 6.398, "b": 6.619, "c": 8.54, "beta": 107.35}, "sites": [["K", "2a", 0.2347, 0, 0.4359], ["Yb", "2a", 0.2658, 0.97, 0.947], ["Si", "2a", 0.2797, 0.5182, 0.1737], ["S", "2a", 0.0735, 0.5758, 0.9329], ["S", "2a", 0.0827, 0.5195, 0.3313], ["S", "2a", 0.4779, 0.2479, 0.7804], ["S", "2a", 0.4717, 0.2515, 0.1973]], "relaxed_in": "r²SCAN", "starting_structure": "a measured one from the Crystallography Open Database"}, "ground_state": {"method": "r²SCAN", "program": "our DFT code", "energy_above_hull_meV_per_atom": 0, "magnetic_order": "antiferromagnetic"}, "notes_on_the_results": {"notes": ["Part of Yb 5d lies far down, among the s bands, which pull its lower mark down to −12.5 eV, and can pull its centre too, which comes out at −4.68 eV, so neither is given as a value.", "Part of Si 3p lies far down, among the s bands, which pull its lower mark down to −12.0 eV, and can pull its centre too, which comes out at −6.39 eV, so neither is given as a value.", "The highest energy at which K 3p holds most of the states is −12.70 eV, and the next band begins 0.50 eV above that.", "The remaining notes are on the crystal's structure and ground state.", "Learned potentials relaxed some other structures of this formula and put them higher, and DFT didn't calculate them, so one may still be lower."]}, "run_times": {"this_property": ["Our DFT code, r²SCAN single point with density of states (28 atoms, 45 k-points, 324-point k-mesh for the density of states, spin-polarised): 12 min on 16 vCPUs (AMD EPYC)."]}}